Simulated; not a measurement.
{"title": "A matched pair for the selective deposition of Al₂O₃: AlMe₃, with SiMe₃(NMe₂) as the inhibitor, on Cu(111) and on SiO₂", "precursor": "AlMe₃ [trimethylaluminium]", "inhibitor": "SiMe₃(NMe₂) [(dimethylamino)trimethylsilane]", "co-reactant": "H₂O [water]", "series": ["Selective deposition: each precursor, after SiMe₃(NMe₂) [(dimethylamino)trimethylsilane], on two surfaces. The first is bare Cu(111), and the second is amorphous SiO₂ with 4.1 OH per nm²", "Selective deposition: AlMe₃ [trimethylaluminium], after each inhibitor, on two surfaces. The first is bare Cu(111), and the second is amorphous SiO₂ with 4.1 OH per nm²"], "method": "Plane-wave PAW DFT, on periodic slabs. Learned potentials quenched any glass and proposed the poses and paths, and r²SCAN+rVV10 refined the lowest, so it gives the structures, bond lengths and charges. The other functionals' energies are single points on those structures, with hybrids only where the slab has a gap. A lower pose or path may exist, and only a few sorts of first reaction were searched. On a layer those were up to three sorts at what is left of the surface, and one attack on the inhibitor.", "known_errors": "Such calculations failed our test of whether they predict a measured selectivity. A kinetic rule, which we fixed beforehand, turned their energies into a call of growth on one surface, on the other, or with no selectivity. It was right for 22 of 50 published cases (44%), where always saying “no selectivity” is right for 25. Of the 25 selective cases it got 6 and had 3 backwards, and it called 9 of the other 25 selective. Where all the functionals agreed it was right for 19 of 38. On 24 further cases it got 11, as does that same guess. This tests the slabs, the energies and that rule together, and says nothing of any one energy's accuracy. The simpler comparisons of rates that are given here weren't tested themselves, and neither they nor the methods' agreement should be read as a forecast of whether or where a film grows. Each surface is one small, ideal patch, which is taken to stay as it is. A rate is that of the most reactive site that was found, however scarce, so a face with few such sites can seem as reactive as one with many. Steps, grain boundaries, dirt, later reactions, the precursor's decomposition in the gas and the growth of nuclei are left out, so a ratio of first steps' rates isn't a film's selectivity. This method's transition states missed our check against measurements: r²SCAN+rVV10 put 18 of 19, mostly of small molecules on silicon and metals, lower against the gas than experiments do, and was off by 0.38 eV on average (76% of their mean size, or 3.7 decades in a rate at 250 °C), and rev-vdW-DF2 by 0.30 eV (59%). A second check judged r²SCAN+rVV10's mean errors by pass marks that we fixed beforehand. Its measurements are mostly of small molecules, and its desorptions mostly of weakly bound ones, near 200 K. The 55 free-energy barriers to desorption from metals were 22% off, mostly too high, which passes, but is no better than guessing one value for all (rev-vdW-DF2 was 30% off, mostly too low, and misses). Without Au and Ag r²SCAN+rVV10's error is 32%, which would miss. The 31 on bare oxides and graphite were 18% off, which passes (rev-vdW-DF2 was 29% off, and misses). The 20 prefactors of desorption were 1.5 decades off, mostly too high, which only just passes, but is no better than guessing one value for all. The 16 free-energy barriers to a first reaction on metals were 26% off, mostly too low, which misses (rev-vdW-DF2 was 26% off, mostly too low, and misses). The 14 free-energy barriers to a layer's decomposition on metals were 51% off, mostly too high, which misses, and is no better than guessing one value for all (rev-vdW-DF2 was 50% off, and misses). The worst was four times too high, in a perfect layer that left its fragments no free site, and 3 more layers gave no value. The 10 chances that a precursor reacts at a collision were 4.2 decades off, too high in 8, which misses, and is no better than guessing one value for all (rev-vdW-DF2 was 4.0 decades off, too high in 8, and misses). About half of those references are our estimates from the dose that saturates a face, whereas the calculation is for its best site. The 12 chances that H₂ or CH₄ reacts at a collision with a metal were 1.6 decades off, too high in 12, which passes (rev-vdW-DF2 was 1.0 decades off, too high in 10, and passes). The 43 full layers' densities were 27% off, which misses. On metals the outcome was right for 42 of 43 molecules that react on heating, and 18 of 27 that leave whole, which misses. Another 5 of its slowest cases hadn't ended. No rate was checked for a precursor of Mo, Ru or Hf, on a native oxide, or for any precursor on a layer. The SiO₂ slab isn't in its lowest form. The values here count from the slab as it was prepared, unless they say otherwise.", "definitions": "Energies are electronic ones, in eV, with no zero-point term. A binding energy, a top and a reaction energy count from the surface and the molecule apart, and are negative where they lie lower. A reaction's top is its highest saddle, or what stands in for one, and its products may lie higher still. Its barrier is that top above the whole molecule's bound state, as it's given. No barrier was searched between that state and the gas or a path's start, so the desorption barrier is taken as the binding's size. A reaction's values are those of the site where its path was followed, and its product may lie lower at another. A table of the fastest reaction's rates takes each method's own fastest at each temperature. But on a layer each reaction's way in from the gas was followed too, and gives the top where it's the harder step. A layer's loss counts from the intact layer, with any co-reactant apart. It's that of one of the better-held molecules, so a weaker one may go sooner, and the last ones later. A method that has no value for it is given r²SCAN+rVV10's in the fates. Those and the uptakes are a freshly dosed layer's, before any co-reactant. A star marks what is bound to the surface, and ·H a molecule or ligand that has taken up a hydrogen.", "rates": {"about": "Rates are by transition-state theory, from each named method's energies on r²SCAN+rVV10's structures, with a value for each temperature. The spread is the range of the methods' logarithms. rev-vdW-DF2 and optB88-vdW are close kin, so their agreement shows little. Gases are ideal, with their translation, rigid rotation, symmetry number and spin. Calculated vibrations are r²SCAN+rVV10's harmonic ones, of the whole molecule and of the surface's light atoms that it engages. A small imaginary one counts as real, and any under 50 cm⁻¹ is raised to that. Estimated vibrations come from a rule of ours, which turns a gas's rigid motions into soft vibrations and is fitted to calculated ones, so their prefactors are only typical ones. On 919 calculated states, most of them outside that fit, it misses the free energy's thermal part by 12% on average (about 13-fold in a rate at 280 °C), and by far more with bulky ligands, so it's shifted to match a like calculated state where there is one. For a bulky precursor that is bonded or reacting on an insulator's layer, that shift instead comes from fits of ours to how tightly its structure is held, made on about 4,000 calculated states. With each face left out in turn, they miss those states' thermal part by 5% on average (about threefold in a rate at 250 °C). They're less sure in the most crowded states, and at a top that is no saddle. Every site is taken to cover 0.2 nm², to match the calculated one, to ignore its neighbours and to trap each molecule that strikes it while it's empty. Desorption follows from that by detailed balance. “At once” marks a constant over kT/h, about 10¹³ s⁻¹, where this theory fails and no spread is given. A reaction's rate is how fast an unreacted site is converted for good, if that were its only reaction. A product can fall back until its by-product leaves, or until a further step uses it up, which is assumed to take a second. Only the time that a site spends unreacted is counted, so a rate can exceed that step's. A layer's group that leaves as a molecule counts as lost only once it's in the gas. An H atom that splits off an arriving molecule on a metal is assumed not to return. The rate includes the wait for a molecule, so it can't exceed the collisions, and methods that all reach that limit may still differ on the barrier. Tunnelling, other conformers and a weakly bound molecule's free gliding are left out, so the spread isn't the whole error. These are single steps on an ideal face, and not rates of growth.", "celsius": [150, 250, 350], "pressures_Pa": {"precursor": 10, "inhibitor": 100, "co-reactant": 100}}, "surfaces": {"Cu(111)": {"is": "bare Cu(111)", "work_function_eV": {"r²SCAN+rVV10": 4.93}}, "SiO₂": {"is": "amorphous SiO₂ with 4.1 OH per nm²", "note": "This is one patch of 1.5 nm² of one glass, whose sites differ from each other and from other patches'. It has strained small rings, and hollows about 5 Å deep.", "slab's_band_edges_from_the_vacuum_eV": {"r²SCAN+rVV10": {"highest_filled": -8.15, "lowest_empty": -1.93}, "HSE06-D3(BJ)": {"highest_filled": -9.09, "lowest_empty": -1.75}}}}, "precursor_on_the_clean_surfaces": {"Cu(111)": {"cell": "0.88 nm², 64 atoms before the gas, 4×4 k-points and 510 eV", "whole_molecule": {"held_by": "3 bonds between its Al and the face's Cu and 1 bond between its C and the face's Cu", "shortest_distances_Å": {"its Al to the face's Cu": 2.52, "its C to the face's Cu": 2.2}, "its_most_stretched_bond": "Al–C, by 9%", "binding_energy_eV": {"r²SCAN+rVV10": -1.1, "rev-vdW-DF2": -0.74, "optB88-vdW": -0.77, "spread": "0.36 eV (33%)"}, "vibrations": "calculated", "desorption": {"log10_prefactor_per_second_at_250_C": 17.0, "log10_rate_constant_per_second": {"r²SCAN+rVV10": [4.9, 7.2, 8.8], "rev-vdW-DF2": [9.2, 10.7, 11.7], "optB88-vdW": [8.8, 10.4, 11.5], "spread": [4.3, 3.5, 2.9]}}}, "fastest_reaction_by_r²SCAN+rVV10_at_250_C": {"equation": "AlMe₃ → C₃H₈Al* + H*, by C–H scission", "doubts": ["Some of these results are doubtful; see the notes after them."], "sort": "scission of one of its C–H bonds", "lengths_at_its_top_Å": {"C–H, parting": 1.67}, "bader_charge_of_the_gas's_atoms_at_its_end_e": -0.49, "barrier_eV": {"r²SCAN+rVV10": 1.01, "rev-vdW-DF2": 1.07, "optB88-vdW": 1.19, "spread": "0.18 eV (18%)"}, "reaction_energy_eV": {"r²SCAN+rVV10": -0.92, "rev-vdW-DF2": -0.43, "optB88-vdW": -0.37, "spread": "0.55 eV (60%)"}, "vibrations": "calculated", "log10_prefactor_per_second_at_250_C": 12.5, "notes_on_the_results": {"doubts": ["By r²SCAN+rVV10 at 250 °C its H could return within a second, so its rate holds only if that H is carried off."]}}, "log10_rate_of_the_fastest_reaction_per_site_per_second": {"r²SCAN+rVV10": [1.7, 1.4, 1.2], "rev-vdW-DF2": [-3.1, -2.6, -2.2], "optB88-vdW": [-4.2, -3.5, -3.0], "spread": [5.9, 4.9, 4.2]}, "other_reactions": [{"equation": "AlMe₃ → AlMe₂* + Me*", "doubts": ["Some of these results are doubtful; see the notes after them."], "r²SCAN+rVV10": {"reaction_energy_eV": -1.12}, "notes_on_the_results": {"doubts": ["At 250 °C its product mostly falls back.", "Another proposed path, which might be lower, came to nothing in DFT."]}}]}, "SiO₂": {"cell": "1.45 nm², 101 atoms before the gas, 1×1 k-points and 540 eV", "whole_molecule": {"held_by": "1 bond between its Al and the face's O", "shortest_distances_Å": {"its Al to the face's O": 1.99}, "bader_charge_of_the_bound_molecule_e": 0.03, "binding_energy_eV": {"r²SCAN+rVV10": -1.15, "rev-vdW-DF2": -0.95, "optB88-vdW": -1.08, "HSE06-D3(BJ)": -1.1, "ωB97M-V": -1.09, "spread": "0.20 eV (17%)"}, "vibrations": "calculated", "desorption": {"log10_prefactor_per_second_at_250_C": 18.2, "log10_rate_constant_per_second": {"r²SCAN+rVV10": [5.7, 8.1, 9.7], "rev-vdW-DF2": [8.0, 10.0, 11.3], "optB88-vdW": [6.4, 8.7, 10.2], "HSE06-D3(BJ)": [6.2, 8.5, 10.0], "ωB97M-V": [6.4, 8.6, 10.2], "spread": [2.3, 1.9, 1.6]}}}, "fastest_reaction_by_r²SCAN+rVV10_at_250_C": {"equation": "O–H* + AlMe₃ → O–AlMe₂* + CH₄", "sort": "exchange of its Me with the face's O–H", "lengths_at_its_top_Å": {"O–H, parting": 1.19, "Al–C, parting": 2.09, "H–C, forming": 1.46, "Al–O, forming": 2.98}, "barrier_eV": {"r²SCAN+rVV10": 0.24, "rev-vdW-DF2": 0.16, "optB88-vdW": 0.15, "HSE06-D3(BJ)": 0.22, "ωB97M-V": 0.37, "spread": "0.22 eV (92%)"}, "reaction_energy_with_the_by_product_in_the_gas_eV": {"r²SCAN+rVV10": -2.43, "rev-vdW-DF2": -2.33, "optB88-vdW": -2.48, "HSE06-D3(BJ)": -2.44, "ωB97M-V": -2.39, "spread": "0.15 eV (6%)"}, "the_same_with_the_product_settled_to_a_lower_form_which_the_rates_do_not_use_eV": {"r²SCAN+rVV10": -2.74, "rev-vdW-DF2": -2.54, "optB88-vdW": -2.68, "HSE06-D3(BJ)": -2.66, "ωB97M-V": -2.68, "spread": "0.20 eV (7%)"}, "desorption_barrier_of_the_by_product_eV": {"r²SCAN+rVV10": 0.21, "rev-vdW-DF2": 0.2, "optB88-vdW": 0.3, "HSE06-D3(BJ)": 0.24, "ωB97M-V": 0.22, "spread": "0.10 eV (48%)"}, "vibrations": "calculated", "log10_prefactor_per_second_at_250_C": 12.9}, "log10_rate_of_the_fastest_reaction_per_site_per_second": {"r²SCAN+rVV10": [4.5, 4.4, 4.4], "rev-vdW-DF2": [4.5, 4.4, 4.4], "optB88-vdW": [4.5, 4.4, 4.4], "HSE06-D3(BJ)": [4.5, 4.4, 4.4], "ωB97M-V": [4.5, 4.4, 4.3], "spread": [0.0, 0.0, 0.1]}, "other_reactions": [{"equation": "AlMe₃ → AlC₂H₆* + CH₃*", "r²SCAN+rVV10": {"reaction_energy_eV": -2.67}}]}}, "inhibitor_on_the_clean_surfaces": {"Cu(111)": {"cell": "0.88 nm², 64 atoms before the gas, 4×4 k-points and 510 eV", "whole_molecule": {"held_by": "no bond or hydrogen bond, going by distances", "shortest_distances_Å": {"its N to the face's Cu": 2.36}, "its_most_stretched_bond": "Si–N, by 4%", "bader_charge_of_the_bound_molecule_e": 0.0, "binding_energy_eV": {"r²SCAN+rVV10": -0.93, "rev-vdW-DF2": -0.66, "optB88-vdW": -0.81, "spread": "0.27 eV (29%)"}, "vibrations": "calculated", "desorption": {"log10_prefactor_per_second_at_250_C": 18.0, "log10_rate_constant_per_second": {"r²SCAN+rVV10": [7.8, 9.7, 11.0], "rev-vdW-DF2": [11.0, 12.4, "at once"], "optB88-vdW": [9.2, 10.9, 12.0], "spread": [3.2, 2.7, null]}}}, "fastest_reaction_by_r²SCAN+rVV10_at_250_C": {"equation": "SiMe₃(NMe₂) → C₅H₁₄NSi* + H*, by C–H scission", "doubts": ["Some of these results are doubtful; see the notes after them."], "sort": "scission of one of its C–H bonds", "lengths_at_its_top_Å": {"C–H, parting": 2.1}, "bader_charge_of_the_gas's_atoms_at_its_end_e": -0.26, "barrier_eV": {"r²SCAN+rVV10": 0.96, "rev-vdW-DF2": 0.87, "optB88-vdW": 0.94, "spread": "0.09 eV (9%)"}, "top_eV": {"r²SCAN+rVV10": 0.03, "rev-vdW-DF2": 0.21, "optB88-vdW": 0.13, "spread": "0.18 eV"}, "reaction_energy_eV": {"r²SCAN+rVV10": -0.37, "rev-vdW-DF2": -0.09, "optB88-vdW": -0.17, "spread": "0.28 eV (76%)"}, "vibrations": "calculated", "log10_prefactor_per_second_at_250_C": 13.2, "notes_on_the_results": {"doubts": ["By r²SCAN+rVV10 at 250 °C its H could return within a second, so its rate holds only if that H is carried off."]}}, "log10_rate_of_the_fastest_reaction_per_site_per_second": {"r²SCAN+rVV10": [0.8, 0.7, 0.7], "rev-vdW-DF2": [-1.3, -1.0, -0.8], "optB88-vdW": [-0.3, -0.2, -0.1], "spread": [2.1, 1.7, 1.5]}, "other_reactions": [{"equation": "SiMe₃(NMe₂) → SiMe₃* + NMe₂*", "r²SCAN+rVV10": {"top_eV": 0.87, "reaction_energy_eV": -0.45}}]}, "SiO₂": {"cell": "1.45 nm², 101 atoms before the gas, 1×1 k-points and 540 eV", "whole_molecule": {"held_by": "1 hydrogen bond between its N and the face's H", "shortest_distances_Å": {"its N to the face's H": 1.61}, "its_most_stretched_bond": "Si–N, by 3%", "bader_charge_of_the_bound_molecule_e": 0.12, "binding_energy_eV": {"r²SCAN+rVV10": -1.08, "rev-vdW-DF2": -1.06, "optB88-vdW": -1.3, "HSE06-D3(BJ)": -1.18, "ωB97M-V": -1.06, "spread": "0.24 eV (22%)"}, "vibrations": "calculated", "desorption": {"log10_prefactor_per_second_at_250_C": 18.4, "log10_rate_constant_per_second": {"r²SCAN+rVV10": [6.5, 8.8, 10.3], "rev-vdW-DF2": [6.8, 9.0, 10.5], "optB88-vdW": [4.0, 6.7, 8.6], "HSE06-D3(BJ)": [5.4, 7.9, 9.6], "ωB97M-V": [6.9, 9.1, 10.6], "spread": [2.9, 2.4, 2.0]}}}, "fastest_reaction_by_r²SCAN+rVV10_at_250_C": {"equation": "O–H* + SiMe₃(NMe₂) → O–SiMe₃* + HNMe₂", "doubts": ["Some of these results are doubtful; see the notes after them."], "sort": "exchange of its NMe₂ with the face's O–H", "lengths_at_its_top_Å": {"O–H, parting": 2.16, "H–N, forming": 1.02, "Si–O, forming": 1.93}, "barrier_eV": {"r²SCAN+rVV10": 0.45, "rev-vdW-DF2": 0.48, "optB88-vdW": 0.43, "HSE06-D3(BJ)": 0.54, "ωB97M-V": 0.38, "spread": "0.16 eV (36%)"}, "top_eV": {"r²SCAN+rVV10": -0.64, "rev-vdW-DF2": -0.59, "optB88-vdW": -0.87, "HSE06-D3(BJ)": -0.64, "ωB97M-V": -0.68, "spread": "0.28 eV (44%)"}, "reaction_energy_with_the_by_product_in_the_gas_eV": {"r²SCAN+rVV10": -0.99, "rev-vdW-DF2": -0.92, "optB88-vdW": -1.02, "HSE06-D3(BJ)": -1.01, "ωB97M-V": -1.0, "spread": "0.10 eV (10%)"}, "desorption_barrier_of_the_by_product_eV": {"r²SCAN+rVV10": 0.51, "rev-vdW-DF2": 0.47, "optB88-vdW": 0.66, "HSE06-D3(BJ)": 0.54, "ωB97M-V": 0.54, "spread": "0.19 eV (37%)"}, "vibrations": "calculated", "log10_prefactor_per_second_at_250_C": 12.1, "notes_on_the_results": {"doubts": ["An approximate top stands in for its transition state, so its rate is rough.", "Its top is a saddle that a separate search of ours found, and wasn't converged again here."]}}, "log10_rate_of_the_fastest_reaction_per_site_per_second": {"r²SCAN+rVV10": [4.4, 3.3, 2.6], "rev-vdW-DF2": [3.8, 2.8, 2.2], "optB88-vdW": [5.2, 5.1, 4.4], "HSE06-D3(BJ)": [4.1, 3.3, 2.6], "ωB97M-V": [4.8, 3.7, 2.9], "spread": [1.4, 2.3, 2.2]}}}, "inhibitor_layers": {"Cu(111)": {"form": "a layer of SiC₅H₁₄N from SiMe₃(NMe₂), held by C–Cu bonds (SiMe₃(NMe₂) → SiC₅H₁₄N* + ½ H₂)", "height_Å": 6.2, "bonds_to_the_face": {"C–Cu": {"for_each_molecule": 1.5, "mean_Å": 2.17}, "N–Cu": {"for_each_molecule": 0.2, "mean_Å": 2.19}}, "share_of_the_face_hidden_from_above": 0.98, "widest_opening_from_above_Å": 0.5, "widest_opening_with_one_missing_Å": 5.2, "energy_of_adding_the_first_eV": {"r²SCAN+rVV10": -0.1, "rev-vdW-DF2": 0.21, "optB88-vdW": 0.15, "spread": "0.31 eV (310%)"}, "notes_on_the_results": {"doubts": ["By r²SCAN+rVV10 this form wouldn't be taken up in 100 s at 100 Pa and then stay for a second, between 100 and 300 °C, so the layer may not form.", "At 200 °C, with the inhibitor at 100 Pa and what it gives off at 0.1 Pa, this layer's free energy is about 2.2 eV a cell above that of the clean face, by r²SCAN+rVV10 and a lone molecule's thermal terms. So it would fill only with more of the inhibitor, or less of that gas."]}}, "SiO₂": {"form": "a layer of SiC₃H₉ from SiMe₃(NMe₂), held by Si–O bonds, in place of some of the face's H (SiMe₃(NMe₂) + H* → SiC₃H₉* + C₂H₇N)", "molecules_in_the_cell": 4, "molecules_per_nm2": 2.8, "height_Å": 3.1, "bonds_to_the_face": {"Si–O": {"for_each_molecule": 1.0, "mean_Å": 1.67}}, "share_of_the_face_hidden_from_above": 0.79, "widest_opening_from_above_Å": 3.2, "widest_opening_with_one_missing_Å": 5.1, "face's_protons_left_in_the_cell": {"O–H": 2}, "energy_of_adding_the_first_eV": {"r²SCAN+rVV10": -1.06, "rev-vdW-DF2": -0.97, "optB88-vdW": -1.11, "HSE06-D3(BJ)": -1.12, "ωB97M-V": -1.06, "spread": "0.15 eV (14%)"}, "loss_by_heat": {"equation": "C₃H₉OSi* + H* → C₃H₁₀OSi", "doubts": ["Some of these results are doubtful; see the notes after them."], "top_eV": {"r²SCAN+rVV10": 1.49, "rev-vdW-DF2": 1.39, "optB88-vdW": 1.46, "HSE06-D3(BJ)": 1.59, "ωB97M-V": 1.52, "spread": "0.20 eV (13%)"}, "reaction_energy_with_the_by_product_in_the_gas_eV": {"r²SCAN+rVV10": 2.16, "rev-vdW-DF2": 1.95, "optB88-vdW": 2.21, "HSE06-D3(BJ)": 2.31, "ωB97M-V": 2.17, "spread": "0.36 eV (17%)"}, "vibrations": "calculated and estimated", "log10_rate_per_molecule_per_second": {"r²SCAN+rVV10": [-5.6, -1.4, 1.1], "rev-vdW-DF2": [-3.7, -0.4, 1.9], "optB88-vdW": [-6.0, -1.5, 1.2], "HSE06-D3(BJ)": [-7.2, -2.5, 0.2], "ωB97M-V": [-5.7, -1.7, 0.8], "spread": [3.5, 2.1, 1.7]}, "notes_on_the_results": {"doubts": ["Its top has no imaginary vibration among the atoms that were moved, so it's very flat, or needs more of the face to move.", "A path with a saddle 0.28 eV lower was passed over, for its poorer product or its other stages.", "The step C₃H₉OSi* + H* → C₃H₁₀OSi uses up a cell's 2 remaining acidic H, so by itself it can take at most 2 of its 4 molecules, and only thins the layer.", "The layer is crowded, in that its weakest molecule gains 0.4 eV less than a lone one in r²SCAN+rVV10. Any one molecule's loss can relieve that, so a fast loss may only thin the layer."]}}, "loss_by_H₂O": {"equation": "C₃H₉Si* + H₂O → C₃H₁₀OSi + H*", "doubts": ["Some of these results are doubtful; see the notes after them."], "top_eV": {"rev-vdW-DF2": 1.15, "HSE06-D3(BJ)": 1.27, "ωB97M-V": 1.22}, "reaction_energy_with_the_by_product_in_the_gas_eV": {"rev-vdW-DF2": 0.29, "optB88-vdW": 0.51, "HSE06-D3(BJ)": 0.46, "ωB97M-V": 0.45}, "vibrations": "calculated", "log10_rate_per_molecule_per_second": {"rev-vdW-DF2": [-12.5, -9.8], "HSE06-D3(BJ)": [-14.0, -11.0, -9.0], "ωB97M-V": [-13.4, -10.5, -8.6]}, "notes_on_the_results": {"doubts": ["The layer is crowded, in that its weakest molecule gains 0.4 eV less than a lone one in r²SCAN+rVV10. Any one molecule's loss can relieve that, so a fast loss may only thin the layer."]}}}}, "precursor_on_a_full_layer": {"Cu(111)": "It wasn't calculated, since this layer isn't shown to stay at any of these temperatures, by any of the methods.", "SiO₂": {"note": "These take the layer as given, though r²SCAN+rVV10 doesn't show it to stay at 350 °C.", "cell": "1.45 nm², with 149 atoms in the slab and its layer, 1×1 k-points and a cutoff of 540 eV", "not_searched": ["The clean face's reaction AlMe₃ → AlC₂H₆* + CH₃* wasn't searched here."], "whole_molecule": {"held_by": "no bond or hydrogen bond, going by distances", "shortest_distances_Å": {"its Al to an inhibitor's C": 2.66}, "height_of_its_Al_above_the_undisturbed_layer's_highest_heavy_atom_Å": 0.2, "bader_charge_of_the_bound_molecule_e": 0.01, "binding_energy_eV": {"r²SCAN+rVV10": -0.56, "rev-vdW-DF2": -0.47, "optB88-vdW": -0.68, "HSE06-D3(BJ)": -0.61, "ωB97M-V": -0.62, "spread": "0.21 eV (38%)"}, "vibrations": "estimated", "desorption": {"log10_prefactor_per_second_at_250_C": 15.9, "log10_rate_constant_per_second": {"r²SCAN+rVV10": [10.5, 11.6, 12.3], "rev-vdW-DF2": [11.7, 12.5, 13.0], "optB88-vdW": [9.1, 10.4, 11.3], "HSE06-D3(BJ)": [9.9, 11.1, 11.8], "ωB97M-V": [9.8, 11.0, 11.8], "spread": [2.6, 2.1, 1.7]}}}, "fastest_reaction_by_r²SCAN+rVV10_at_250_C": {"equation": "O–H* + AlMe₃ → O–AlMe₂* + CH₄", "sort": "exchange of its Me with the face's O–H", "lengths_at_its_top_Å": {"O–H, parting": 1.12, "Al–C, parting": 2.08, "H–C, forming": 1.51, "Al–O, forming": 2.01}, "barrier_eV": {"r²SCAN+rVV10": 0.99, "rev-vdW-DF2": 1.18, "optB88-vdW": 1.17, "HSE06-D3(BJ)": 1.2, "ωB97M-V": 1.05, "spread": "0.21 eV (21%)"}, "top_eV": {"r²SCAN+rVV10": 0.43, "rev-vdW-DF2": 0.71, "optB88-vdW": 0.49, "HSE06-D3(BJ)": 0.59, "ωB97M-V": 0.43, "spread": "0.28 eV (65%)"}, "vibrations": "calculated and estimated", "log10_prefactor_per_second_at_250_C": 8.3}, "log10_rate_of_the_fastest_reaction_per_site_per_second": {"r²SCAN+rVV10": [-8.8, -7.8, -7.1], "rev-vdW-DF2": [-12.2, -10.5, -9.4], "optB88-vdW": [-9.6, -8.4, -7.6], "HSE06-D3(BJ)": [-10.7, -9.3, -8.3], "ωB97M-V": [-8.9, -7.8, -7.1], "spread": [3.4, 2.7, 2.3]}, "other_reactions": [{"equation": "O–[C₃H₉Si]* + AlMe₃ → O–AlMe₂* + [C₃H₉Si]Me, where the inhibitor's group is in square brackets", "r²SCAN+rVV10": {"top_eV": 1.15}}]}}, "precursor_on_a_layer_with_one_molecule_missing": {"Cu(111)": "It wasn't calculated, since this layer isn't shown to stay at any of these temperatures, by any of the methods.", "SiO₂": {"note": "These take the layer as given, though r²SCAN+rVV10 doesn't show it to stay at 350 °C.", "cell": "1.45 nm², with 137 atoms in the slab and its layer, 1×1 k-points and a cutoff of 540 eV", "not_searched": ["The clean face's reaction AlMe₃ → AlC₂H₆* + CH₃* wasn't searched here."], "whole_molecule": {"held_by": "bonding of its Al to the face's O", "shortest_distances_Å": {"its Al to the face's O": 2.02}, "height_of_its_Al_above_the_undisturbed_layer's_highest_heavy_atom_Å": -0.3, "bader_charge_of_the_bound_molecule_e": 0.02, "binding_energy_eV": {"r²SCAN+rVV10": -0.96, "rev-vdW-DF2": -0.78, "optB88-vdW": -0.99, "HSE06-D3(BJ)": -0.95, "ωB97M-V": -0.97, "spread": "0.21 eV (22%)"}, "vibrations": "estimated", "desorption": {"log10_prefactor_per_second_at_250_C": 17.9, "log10_rate_constant_per_second": {"r²SCAN+rVV10": [7.9, 9.8, 11.1], "rev-vdW-DF2": [10.0, 11.5, 12.5], "optB88-vdW": [7.5, 9.5, 10.8], "HSE06-D3(BJ)": [8.0, 9.9, 11.2], "ωB97M-V": [7.7, 9.7, 11.0], "spread": [2.5, 2.0, 1.7]}}}, "fastest_reaction_by_r²SCAN+rVV10_at_250_C": {"equation": "O–H* + AlMe₃ → O–AlMe₂* + CH₄", "sort": "exchange of its Me with the face's O–H", "lengths_at_its_top_Å": {"O–H, parting": 1.09, "Al–C, parting": 2.11, "H–C, forming": 1.61, "Al–O, forming": 1.96}, "barrier_eV": {"r²SCAN+rVV10": 0.63, "rev-vdW-DF2": 0.67, "optB88-vdW": 0.66, "HSE06-D3(BJ)": 0.72, "ωB97M-V": 0.71, "spread": "0.09 eV (14%)"}, "top_eV": {"r²SCAN+rVV10": -0.33, "rev-vdW-DF2": -0.11, "optB88-vdW": -0.33, "HSE06-D3(BJ)": -0.22, "ωB97M-V": -0.26, "spread": "0.22 eV (67%)"}, "reaction_energy_with_the_by_product_in_the_gas_eV": {"r²SCAN+rVV10": -2.45, "rev-vdW-DF2": -2.21, "optB88-vdW": -2.42, "HSE06-D3(BJ)": -2.33, "ωB97M-V": -2.45, "spread": "0.24 eV (10%)"}, "desorption_barrier_of_the_by_product_eV": {"r²SCAN+rVV10": 0.2, "rev-vdW-DF2": 0.2, "optB88-vdW": 0.28, "HSE06-D3(BJ)": 0.22, "ωB97M-V": 0.21, "spread": "0.08 eV (40%)"}, "vibrations": "calculated and estimated", "log10_prefactor_per_second_at_250_C": 11.8}, "log10_rate_of_the_fastest_reaction_per_site_per_second": {"r²SCAN+rVV10": [1.9, 1.1, 0.7], "rev-vdW-DF2": [-0.7, -0.9, -1.1], "optB88-vdW": [1.9, 1.2, 0.7], "HSE06-D3(BJ)": [0.6, 0.1, -0.2], "ωB97M-V": [1.1, 0.5, 0.1], "spread": [2.6, 2.1, 1.8]}, "other_reactions": [{"equation": "O–[C₃H₉Si]* + AlMe₃ → O–AlMe₂* + [C₃H₉Si]Me, where the inhibitor's group is in square brackets", "r²SCAN+rVV10": {"top_eV": 1.11, "reaction_energy_with_the_by_product_in_the_gas_eV": -0.93}}]}}, "comparison": {"about": "These are calculated steps on ideal slabs, and no forecast of whether or where a film grows, even where the methods agree. A rule that we built on such steps called 22 of 50 published cases of selective deposition rightly (44%), where always saying “no selectivity” gets 25. What follows comes from the same states as the rates above. The precursor's uptake is how often an empty site gains it for at least a second. Where the bound molecule stays that long, every collision is assumed to count, less any that a calculated saddle before that state turns back. Otherwise it's the collisions times the chance of its likeliest reaction that leaves its central atom there. It has a range where a product can fall back or carry that atom off, or where the whole molecule, if it ignored its neighbours, would fill most sites but leaves within a second, as the further step that uses that state up takes a second or no time. Where r²SCAN+rVV10 has a by-product leave within that second, its calculated exit is the further step, and gives no range. By our own criterion the inhibitor stays where a lone molecule takes the layer's form within 100 s at 100 Pa, and then can't return to the gas within a second. A form that loses an H to a metal, or an acidic one to a bare metallic nitride's N or a metal's adsorbed O (whose hop to the metal is assumed), stays instead unless it's over 0.2 eV uphill in free energy, with that H adsorbed or gone as H₂ at 0.1 Pa, and always where we lack the H's energy. The layer is then taken to be complete, unless heat removes one of its molecules, or takes one over the top of a scission on a metal (other than a β hydrogen's), within a second, which may only thin it, and the precursor then has no rate. Nor has it where a form that wouldn't last crosses such a top, or loses one of two fragments other than H, sooner than it returns to the gas. Otherwise, where no form stays the surface is taken to be clean, though a few molecules may still break there, and where only another form does, whose layer wasn't calculated, the precursor has no rate. A layer is full by our own cut-off on what a further molecule gains, and a missing molecule's site is as it was before the inhibitor came. Further bonds, cross-links and reactions of a molecule's leftover ligands are left out, and only a few sorts of loss were searched. A form that has given off a by-product is assumed not to return, though on a hydroxylated oxide it might, by taking a neighbouring OH's proton.", "the_inhibitor's_fate": {"Cu(111)": {"r²SCAN+rVV10": ["doesn't stay", "doesn't stay", "doesn't stay"], "rev-vdW-DF2": ["doesn't stay", "doesn't stay", "doesn't stay"], "optB88-vdW": ["doesn't stay", "doesn't stay", "doesn't stay"]}, "SiO₂": {"r²SCAN+rVV10": ["stays", "stays", "is thinned by heat"], "rev-vdW-DF2": ["stays", "stays", "is thinned by heat"], "optB88-vdW": ["stays", "stays", "is thinned by heat"], "HSE06-D3(BJ)": ["stays", "stays", "is thinned by heat"], "ωB97M-V": ["stays", "stays", "is thinned by heat"]}}, "log10_of_the_precursor's_uptake_on_Cu(111)_over_that_on_SiO₂": {"without the inhibitor": {"r²SCAN+rVV10": ["-2.6 to 0.0", "-3.0 to 0.0", "-3.2 to 0.0"], "rev-vdW-DF2": ["-7.6 to 0.0", "-7.1 to -0.1", "-6.6 to -0.5"], "optB88-vdW": ["-8.7 to 0.0", "-7.9 to -0.2", "-7.4 to -0.5"], "spread": [6.1, 4.9, 4.2]}}, "at_250_C": {"the inhibitor": "By r²SCAN+rVV10, on Cu(111) the inhibitor doesn't stay, and on SiO₂ it stays. On SiO₂ the inhibitor's own barrier is rough, as its top is no saddle. On SiO₂ heat removes a better-held molecule of the layer in very roughly 10^1 s (C₃H₉OSi* + H* → C₃H₁₀OSi, +2.2 eV), but that uses up the acidic H, and so only thins it. What that leaves can differ from the calculated gap. On SiO₂ one more molecule would still lower the free energy, by about 0.5 eV. On SiO₂ our full layer is denser than most measured trimethylsilyl layers on silica, so a real one may block far less.", "without the inhibitor": "By r²SCAN+rVV10, on Cu(111) the precursor is taken up by reacting (AlMe₃ → C₃H₈Al* + H*, by C–H scission), at about 10^1 s⁻¹, or at about 10^4 s⁻¹ if the product of another path (AlMe₃ → AlMe₂* + Me*), which can fall back, is used up at once. On Cu(111) that holds only if the H that it loses doesn't return. On SiO₂ the precursor is taken up by reacting (O–H* + AlMe₃ → O–AlMe₂* + CH₄), at about 10^4 s⁻¹. Its calculated uptake is left undecided between the two by all 3 methods. It's over 1 s⁻¹ on both by r²SCAN+rVV10."}}}